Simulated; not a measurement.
{"fragment": "CHCCHCC", "formula": "C5H2", "covered_by": "AlCl*, 5 in the cell, or 5.5 a nm²", "face": "CoAl(110)", "about": "Part of a network of reactions for the thermal atomic layer deposition of CoAl on itself. The slab was cut from the crystal at rev-vdW-DF2's lattice (a = 2.839 Å), and is 6.2 Å thick, with its lowest 50% of atoms held and Al and Co outermost. It's the face that NiAl and RhAl have lowest in rev-vdW-DF2, and its surface energy is 5% above that of CoAl's own lowest, (210), at the middle of the film's range of chemical potentials. In rev-vdW-DF2's tests of this slab with Cl, CO and an adatom, a finer k-mesh than the energies' moved an energy of adsorption by up to 0.02 eV (0.8%), a wider cell (where the site was the same) by 0.006 eV (0.3%), and more held layers by 0.04 eV (1.9%), where the percentages are of those energies' mean size. The clean slab has no moment in rev-vdW-DF2, but r²SCAN+rVV10 has a magnetic state that is 41 meV an atom lower, which isn't used.", "method": "Plane-wave PAW DFT in our DFT code. rev-vdW-DF2 made the structures and vibrations, from starts that learned potentials proposed, and r²SCAN+rVV10, optB88-vdW and RPBE are single points on those structures. optB88-vdW is close kin to rev-vdW-DF2, so their agreement shows little. RPBE has no dispersion, so it binds large fragments too weakly, to the slab and to each other. A star marks what is adsorbed. Energies are electronic, with no zero-point energy unless they say so. PET-MAD ran with D3 dispersion. The slab is Al32Co32, with its lowest 32 atoms held, in a cell of 0.91 nm² by 22.5 Å, with a dipole correction. Its k-mesh is 2×2 shifted for structures and 3×3 shifted for energies, which are extrapolated from a Gaussian smearing of 0.2 eV. Each energy had a search for lower electronic states. rev-vdW-DF2's also tested for a magnet, and the other methods have spin only where it found one. In a bond or a structure the slab's atoms are marked (s) and the layer's (l), and z is from the slab's highest atom under the layer alone. Atoms count as bonded within 1.22 times the sum of their covalent radii plus 0.1 Å, and hollows of different stacking aren't told apart. Wavenumbers are with the slab held still, so by the reduced mass the stretch of a bond to one of its atoms is too low, by up to about half where that atom is much the lighter. The layer is held still too, so the stretch of a heavy atom's bond to one of its light atoms can be several times too low. The layer's copies are spectators, and whatever the equation names is added to them. Every structure has that same count, which stay whole on the slab but are arranged anew, and its energy is taken against the layer alone, as its own search arranged it, which needn't be the lowest way. What is added can squeeze the spectators into the rest of a small cell, which can cost more than on a wide face at this coverage. Only a metal atom that is added, bare or in a complex, may bond to spectators, and not if one of its ligands is their like. Any other bond to one counts as another species, and so as another step. Whether such a layer would form, or last at a process's temperature, isn't tested here.", "the_layer_alone_in_rev-vdW-DF2": {"copies_by_their_bonds": {"Al to 2 Al and 2 Co": 5}, "contacts_of_bonding_length_between_copies": {"Al–Cl": 4, "Al–Al": 3}}, "known_errors": ["Against 9 binding energies of H, O and small molecules on Ru, Rh and Ir, derived from measurements, the mean absolute error was 0.33 eV (29% of the mean size) in rev-vdW-DF2, 0.49 (43%) in r²SCAN+rVV10, 0.33 (29%) in optB88-vdW and 0.29 (25%) in RPBE. In rev-vdW-DF2, all of them were too strong. RPBE's error is mostly that of NH₃ and two alkanes, which it binds too weakly or not at all. In rev-vdW-DF2, 7 differences between them of over 0.2 eV (0.61 on average) were 25% off, and 100% had the right sign. So rev-vdW-DF2 missed our pass mark (0.2 eV and 25%, with differences under 50% off and 85% right in sign). Trends between faces are barely tested. No measured case had a halogen, a precursor or a large ligand, or was on Mo or a compound.", "That check is of clean faces. Among spectators only two values were checked, water's binding among O on Ru and CO's barrier to burning among O on Rh (with 0.44 of a layer, against the measured 0.5), and the mean absolute error was 0.18 eV (20% of the mean size) in rev-vdW-DF2, 0.33 (37%) in r²SCAN+rVV10, 0.18 (21%) in optB88-vdW and 0.27 (30%) in RPBE. These are too few for a pass.", "A lower arrangement may exist. A fragment that is no step's reactant has seldom had such a start.", "Of 161 random states and tops on covered faces, a search twice as long from another seed found one lower by over 0.1 eV for 29 (18%), by 1.12 eV at most, and only a higher one for 25. It found one for 1 of the 2 that had none.", "In 14 random cases with no spin in the narrower cells, VASP's r²SCAN+rVV10 gave the saddles' heights over their two ends within 0.008 eV of this program's on average (1.0% of their mean size), and 0.04 eV at worst."], "search": "The learned potential PET-MAD relaxed 72 starts, and then 32 changes to the lowest. Some were set aside, as it bonded to a spectator (49 starts); a spectator broke up (7 starts). Another learned potential relaxed the lowest again. DFT relaxed 2 of the proposed structures.", "reaction": "5 CH4(g) → CHCCHCC* + 9 H2(g)", "its_energy_eV": {"covered": {"rev-vdW-DF2": 7.44, "r²SCAN+rVV10": 8.21, "optB88-vdW": 7.45, "RPBE": 9.27, "range": "1.83 eV, 23% of their mean size (0.77 eV without RPBE)", "signs": "agree"}, "clean": {"rev-vdW-DF2": 5.97, "r²SCAN+rVV10": 6.44, "optB88-vdW": 6.1, "RPBE": 7.58}}, "rise_from_the_clean_face_eV": {"rev-vdW-DF2": 1.47, "r²SCAN+rVV10": 1.77, "optB88-vdW": 1.35, "RPBE": 1.69, "range": "0.42 eV, 27% of their mean size (0.42 eV without RPBE)", "signs": "agree"}, "in_rev-vdW-DF2": {"bonded": "C to 1 Al and 2 Co (×3)", "bonded_on_the_clean_face": "C to 1 Al and 2 Co (×2); C to 1 Al and 1 Co (×2); C to 1 Al", "bonds_to_the_slab_Å": {"C1–Co(s)": [1.93, 1.93], "C1–Al(s)": [2.15], "C5–Co(s)": [2.08, 2.08], "C5–Al(s)": [2.13], "C6–Co(s)": [2.06, 2.06], "C6–Al(s)": [2.07]}, "own_bonds_Å": {"C1–C2": 1.32, "C2–C3": 1.36, "C3–H4": 1.09, "C3–C5": 1.45, "C5–C6": 1.39, "C6–H7": 1.1}, "bader_charge_e": -2.29, "bader_charges_e": {"C1": -0.77, "C2": -0.31, "C3": 0.06, "H4": 0.07, "C5": -0.63, "C6": -0.77, "H7": 0.06}, "work_function_eV": {"the_layer_alone": 4.91, "with_it": 4.99}, "moment_of_the_cell_μB": 1.51, "wavenumbers_cm-1": "175 206 296 315 335 350 404 459 468 514 576 747 796 938 1068 1115 1277 1351 1652 2930 3054", "to_the_nearest_spectators_Å": ["C1–Al(l) 2.80", "C1–Al(l) 2.80", "H7–Al(l) 2.86"], "structure_Å": "C1 0.00 0.00 1.17; C2 -0.63 0.44 2.25; C3 -1.70 1.20 2.58; H4 -2.01 1.42 3.61; C5 -2.45 1.73 1.46; C6 -3.58 2.53 1.41; H7 -4.07 2.88 2.34; Al(s) -1.35 0.96 -0.19; Co(s) 1.10 0.86 -0.16; Co(s) -0.44 -1.33 -0.16; Co(s) -3.80 0.99 0.06; Co(s) -2.20 3.25 0.06; Al(s) -4.69 3.31 -0.15; Al(l) 1.99 1.91 1.69; Al(l) -1.13 -2.51 1.69; Al(l) -6.36 4.50 1.77"}, "doubts": ["Some of these results are doubtful; see the notes after them."], "notes_on_the_results": {"doubts": ["CHCCHCC* has a moment, but r²SCAN+rVV10 would make the whole slab a magnet. So that method ran without spin, and its energy includes rev-vdW-DF2's change with spin, of -0.02 eV.", "In rev-vdW-DF2 1 of 2 starts of CHCCHCC* didn't stay as they were. The lowest of those bonded to a spectator, or changed or pushed off one, 0.53 eV below the given state, which may be short-lived."]}, "run_times": ["a search for a fragment's layers with the learned potential PET-MAD (84 atoms): 1,362 s on 16 vCPUs (AMD EPYC).", "anneals by molecular dynamics, and relaxations with a learned potential, and not DFT (74 atoms): 92 s on one shared H100.", "relaxations with a learned potential, and not DFT, 2 runs (74 to 81 atoms): 1 s each on one shared H100.", "rev-vdW-DF2 relaxation of a slab in our DFT code, 7 runs (74 to 81 atoms): 33 to 240 s each on 16 vCPUs (AMD EPYC, Intel Xeon).", "rev-vdW-DF2 single point on a slab in our DFT code, with a search for lower electronic states, 4 runs (74 to 81 atoms): 18 to 828 s each on 16 vCPUs (AMD EPYC).", "a search for a fragment's poses with the learned potential PET-MAD (71 atoms): 473 s on 16 vCPUs (AMD EPYC).", "a search for a fragment's poses among spectators with the learned potential PET-MAD (81 atoms): 618 s on 16 vCPUs (Intel Xeon).", "r²SCAN+rVV10 single point on a slab in our DFT code, with a search for lower electronic states, 2 runs (74 to 81 atoms): 118 to 123 s each on 16 vCPUs (AMD EPYC, Intel Xeon).", "optB88-vdW single point on a slab in our DFT code, with a search for lower electronic states, 2 runs (74 to 81 atoms): 37 to 324 s each on 16 vCPUs (AMD EPYC, Intel Xeon).", "RPBE single point on a slab in our DFT code, with a search for lower electronic states, 2 runs (74 to 81 atoms): 32 to 604 s each on 16 vCPUs (AMD EPYC).", "rev-vdW-DF2 force constants of an adsorbate by finite differences in our DFT code, 2 runs (81 atoms): 191 to 226 s each on 16 vCPUs (AMD EPYC)."]}